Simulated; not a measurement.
{"formula": "Bi2SiO5", "space_group": "Cmc2_1", "property": "point defect", "of": {"defect": "interstitial Si"}, "method": {"name": "r²SCAN supercell at one k-point, searched from several starting structures in PBEsol, corrected for its size, and set against HSE06's band edges", "program": "VASP 6.6.1, with our DFT code for the band edges and the permittivity, and pydefect 0.10.1 for the correction", "known_error": "This sort of defect wasn't checked systematically, but donors' levels deeper than 0.1 eV were 0.4 eV from measured ones on average, and anion vacancies' 0.6 eV; formation energies were 0.5 eV off for Schottky and Frenkel pairs, nearly all in halides, and a like calculation of neutral oxygen vacancies was 0.8 eV off."}, "notes": ["Charges from +4 to 0 were calculated, in a supercell of 64 atoms whose images lie 9.7 Å apart. There, at one mean-value k-point, away from Γ, VASP relaxed 19 defect structures with PBEsol, and then, with r²SCAN, the best at each charge that the defect held. A relaxation stops, often at its first step in the second functional, once it is predicted to gain under 4 meV more in the first or 8 meV in the second, and that gain is counted. One that runs out of steps may have up to 50 meV left. The size correction (after Kumagai and Oba) uses a static permittivity of 16 to 46 by axis.", "The band edges are HSE06's, by our DFT code, 4.0 eV apart. Aligned by the mean electrostatic potential, HSE06's valence-band top lies 0.55 eV below r²SCAN's, and its conduction-band bottom 0.20 eV above r²SCAN's, whose gap is 3.27 eV with the supercell's settings. These values leave out spin–orbit coupling, which narrows the ground state's gap by 0.35 eV. Unless it is said below, a deep level stays put while those edges move, so its depth changes by that edge's shift.", "Each charge's spin was chosen in PBEsol, at a k-point that splits degenerate levels, so a higher one may be the true one. Only its likeliest places were calculated, so a lower one may have been missed. Only the nearest neighbours are listed, so longer bonds may be left out.", "The remaining notes are on the crystal's structure and ground state.", "With spin–orbit coupling a gap in r²SCAN is usually too narrow, so it needn't be nearer the real one than the gap without."], "caution": "Some of these results are doubtful; see the notes after them.", "structure": {"cell": {"a": 15.236, "b": 5.49, "c": 5.34}, "sites": [["Bi", "8b", 0.1654, 0.2186, 0], ["Si", "4a", 0, 0.3223, 0.4382], ["O", "4a", 0, 0.4777, 0.7036], ["O", "8b", 0.0909, 0.1741, 0.4179], ["O", "8b", 0.2512, 0.4864, 0.2248]], "relaxed_in": "r²SCAN", "starting_structure": "a calculated one from the Materials Project"}, "values": {"stable_charges": null, "transition_levels": null, "formation_energy_with_fermi_level_at_valence_band_top_eV": null, "formation_energy_with_fermi_level_in_mid_gap_eV": null}, "ground_state": {"method": "r²SCAN", "program": "our DFT code", "energy_above_hull_meV_per_atom": 11, "magnetic_order": "none"}, "notes_on_the_results": {"notes": ["The defect's levels aren't settled, since at a charge of 0 a run didn't finish or didn't settle.", "The study goes on without counting those runs of the defect, so none of the numbers below is settled. As the Fermi level rises through the gap, the defect's charge goes from +4 to +3, then +2, then +1, then 0. (+4/+3) lies 2.45 eV above the valence-band top and 1.57 eV below the conduction-band bottom. (+3/+2) lies 2.66 eV above the valence-band top and 1.37 eV below the conduction-band bottom. (+2/+1) isn't settled: at a charge of +1, its electron might trap itself in so polar a crystal, and no distortion that would trap it was calculated. (+1/0) isn't settled: at a charge of +1, its electron might trap itself in so polar a crystal, and no distortion that would trap it was calculated. It isn't known whether the defect can turn negative.", "At a charge of +2, it has 5 O at 1.75 to 1.94 Å, and one Bi atom has moved 1.2 Å away from it. At a charge of +3, with one unpaired electron and 63% of the atoms' spin on one Bi, it has 5 O at 1.73 to 1.77 Å, and one Bi atom has moved 1.0 Å away from it. At a charge of +4, it has 5 O at 1.66 to 1.76 Å, and 2 Bi atoms have moved 0.6 to 0.7 Å away from it.", "Formation energy, not settled: 2.70 eV with the Fermi level in mid-gap (−5.34 eV at the valence-band top and 7.78 eV or less at the conduction-band bottom), under the conditions of growth that favour the defect most, with a chemical potential, counted from the element at 0 K, of −5.14 eV for Si, in equilibrium with elemental Bi and solid Bi₄Si₃O₁₂ from the Materials Project. Under the conditions that favour it least, it costs 2.13 eV more. Where the energy is below zero, the defect would form until it had moved the Fermi level. These energies put the crystal 11 meV per atom above its competing phases of other formulas, which is within the functional's error, so it is taken as level with them, which narrows the chemical potentials' range or fixes them.", "At a charge of +3 the defect can capture a hole from the valence-band top, which frees 2.45 eV. Its luminescence isn't settled, since its levels aren't, so these numbers are only for information. The atoms then move, by 8.6 amu^½ Å in mass-weighted distance, and give 1.16 eV to phonons, so the emission peaks at 1.29 eV. Of that relaxation, 0.33 eV is the correction for the cell's size, mostly for the ions' polarisation beyond it. The motion and its forces are only those within the cell. By the forces that set off that motion, the phonons' mean energy is 48 meV, and so the Huang–Rhys factor is 24. That makes the band 0.55 eV wide at half its height in the cold, and 0.65 eV at 300 K. The two states' parabolas cross 0.36 eV up, which is the classical barrier to capture without light. Any error in HSE06's gap passes into these energies.", "At a charge of 0 at least one starting structure didn't settle, or rearranged the whole cell, and is left out.", "These further numbers aren't settled. By r²SCAN's own states, at +4, +3, +2, +1 and 0, the metastable (+1/0) lies 0.60 eV below the conduction-band bottom, and (+2/+1) lies 2.02 eV inside the conduction band.", "The remaining notes are on the crystal's structure and ground state.", "Without spin–orbit coupling, a wide gap in r²SCAN of an oxide of Bi is typically within about 10% of the measured edge of absorption."]}, "run_times": {"this_property": ["Our DFT code, HSE06 single point (16 atoms, 24 k-points): 20 s on 16 vCPUs (AMD EPYC).", "Our DFT code, r²SCAN single point with band energies (16 atoms, 100 k-points, bands at 4 k-points): 19 s on 4 vCPUs (AMD EPYC).", "Our DFT code, r²SCAN DFPT Γ-point phonons, permittivity and Born charges with their ground state (16 atoms, 36 k-points, 36-point k-mesh for the density and further k-points of its own for the field's response): 72 s on 4 vCPUs (AMD EPYC 9R05).", "Our DFT code, r²SCAN DFPT Γ-point phonons with their ground state (16 atoms, 200 k-points): 54 s on 16 vCPUs (AMD EPYC).", "pydefect, finite-size charge corrections, 22 runs: 2 to 4 s each on 4 vCPUs, summing to 64 s.", "Its runs, timed or not, include those on the perfect crystal, and any on an element, but not those behind its hull of competing phases."]}}